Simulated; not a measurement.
{"material": "amorphous Sb₁₀Si₅Se₄₉.₃Te₃₅.₇", "family": "chalcogenide glasses", "design": {"Ge": 0, "As": 0, "Sb": 10, "Si": 5, "Ga": 0, "chalcogens": {"Se": 58, "Te": 42}}, "nominal_atomic_percent": {"Sb": 10, "Si": 5, "Se": 49.3, "Te": 35.7}, "method": "One small cell of this glass, which a learned potential quenched from the melt. r²SCAN-D3 in the DFT code relaxed the atoms without spin, in a cell whose volume the potential had set, and HSE06 was run on the result. A gap lies between a cell's highest filled and lowest empty levels at Γ. The gap without tail states leaves about four orbitals per hundred atoms out of each band. The formation energy is from the elements' crystals, with no correction. The quench is many orders of magnitude faster than any real melt's, and the glass has no hydrogen or pores, so a deposited film may be denser or lighter. This composition may crystallise or unmix when it is really melted. In tests r²SCAN-D3 lowered the potential's resting cells by 20 to 75 meV/atom, so the potential's structures are approximate. No glass with Sb and without Ge was compared with measurements. In such selenides this potential has given Sb four Se at 2.72 Å, where measured Ge–Ga–Sb–Se glasses have three at 2.58 Å, so this network may be its artefact.", "check_against_measurements": "None of these values has been checked against measurements.", "atoms_in_the_cell": {"Sb": 8, "Se": 40, "Si": 4, "Te": 29}, "shows_crystalline_order": false, "formation_energy_ev_per_atom": -0.037, "relaxation": {"converged": true, "steps": 45, "energy_change_ev": -4.937, "largest_force_left_ev_per_angstrom": 0.054}, "structure_from_the_learned_potential": {"cubic_cell_side_angstrom": 13.897, "positions_angstrom": {"Sb": [[11.085, 1.185, 13.008], [2.332, 0.47, 6.095], [3.487, 6.942, 12.575], [3.009, 10.949, 2.385], [11.354, 10.781, 2.967], [1.978, 4.197, 6.223], [3.047, 9.174, 5.594], [9.429, 11.258, 12.927]], "Se": [[1.638, 8.187, 11.171], [2.289, 6.285, 4.148], [4.98, 7.633, 8.608], [10.183, 13.563, 4.637], [1.261, 10.735, 4.238], [8.839, 10.255, 2.625], [10.277, 5.47, 6.067], [8.343, 11.357, 7.555], [0.46, 3.349, 11.43], [7.46, 5.308, 3.616], [13.435, 10.716, 13.11], [8.372, 7.912, 6.139], [10.687, 12.949, 0.53], [8.46, 4.073, 5.445], [4.955, 1.22, 6.813], [8.786, 2.445, 13.333], [0.78, 0.36, 13.897], [7.267, 12.795, 12.969], [4.716, 7.011, 6.424], [5.352, 8.625, 11.64], [11.636, 9.508, 5.291], [10.992, 5.571, 12.42], [10.192, 0.377, 10.7], [10.636, 11.961, 10.708], [0.368, 13.465, 10.496], [4.163, 13.298, 3.146], [2.472, 2.477, 3.908], [2.937, 11.476, 12.458], [1.442, 5.974, 8.24], [7.277, 9.989, 5.98], [11.881, 8.755, 1.397], [13.674, 13.853, 5.009], [3.469, 1.49, 11.534], [2.062, 8.497, 0.854], [3.815, 5.069, 10.695], [1.29, 2.127, 7.778], [13.877, 6.407, 3.89], [4.662, 9.357, 3.569], [5.166, 3.24, 1.044], [4.398, 11.175, 6.739]], "Si": [[1.214, 1.23, 11.813], [0.871, 12.451, 12.499], [1.562, 9.673, 12.89], [2.692, 3.598, 11.969]], "Te": [[8.783, 7.567, 8.667], [12.257, 6.138, 10.278], [13.862, 7.586, 6.97], [4.828, 3.748, 6.834], [8.063, 1.825, 1.799], [6.912, 5.603, 9.124], [13.659, 9.897, 8.783], [12.324, 3.884, 6.106], [13.84, 1.892, 3.427], [11.492, 1.898, 7.826], [8.708, 1.944, 7.782], [7.145, 10.496, 9.68], [6.081, 7.239, 1.472], [10.6, 1.846, 3.043], [6.585, 12.502, 2.88], [7.154, 5.516, 13.46], [11.499, 8.824, 10.337], [9.044, 7.242, 12.324], [2.45, 12.145, 8.018], [6.058, 9.603, 13.877], [7.68, 0.07, 4.985], [12.106, 11.38, 6.907], [13.391, 5.08, 1.712], [8.517, 3.457, 10.101], [9.752, 7.705, 2.327], [5.312, 3.848, 3.595], [6.363, 12.967, 10.628], [2.785, 4.15, 0.589], [10.709, 4.774, 2.067]]}}, "structure_relaxed_by_dft": {"cubic_cell_side_angstrom": 13.897, "positions_angstrom": {"Sb": [[10.716, 1.344, 13.042], [1.983, 0.135, 6.219], [3.643, 6.685, 12.896], [3.436, 10.77, 1.83], [13.325, 11.718, 3.152], [1.779, 4.166, 5.865], [3.454, 9.16, 5.575], [9.262, 11.317, 12.88]], "Se": [[1.382, 7.443, 11.757], [3.093, 5.553, 3.886], [4.939, 8.075, 8.776], [9.628, 0.005, 4.797], [1.9, 11.443, 3.911], [8.329, 10.666, 2.041], [9.981, 5.017, 6.696], [8.762, 10.984, 7.566], [0.363, 3.094, 11.507], [6.943, 5.429, 4.0], [13.142, 10.285, 12.853], [8.97, 8.241, 5.08], [10.407, 13.107, 0.487], [8.147, 3.624, 6.304], [4.276, 1.105, 7.271], [8.238, 2.273, 13.014], [0.424, 0.002, 13.791], [6.968, 12.616, 12.46], [5.228, 7.407, 6.582], [4.939, 8.681, 11.833], [12.184, 10.281, 4.996], [11.066, 5.895, 12.892], [10.426, 0.375, 10.614], [10.662, 11.957, 10.752], [0.306, 13.218, 10.405], [4.346, 13.754, 1.892], [2.322, 1.678, 4.062], [2.603, 11.072, 12.434], [1.412, 6.047, 7.747], [8.151, 10.441, 5.426], [11.885, 9.059, 2.035], [13.052, 13.742, 4.859], [3.345, 1.25, 11.593], [1.965, 8.561, 1.245], [3.839, 4.883, 10.885], [0.926, 1.911, 7.868], [0.426, 7.36, 4.152], [5.071, 9.727, 3.625], [4.999, 3.51, 0.95], [4.527, 11.288, 6.657]], "Si": [[1.09, 0.953, 11.8], [0.555, 12.074, 12.396], [1.312, 9.259, 13.08], [2.623, 3.372, 12.019]], "Te": [[8.513, 7.353, 8.087], [11.982, 6.089, 10.4], [13.341, 7.039, 6.464], [4.375, 3.638, 6.944], [7.856, 2.201, 1.625], [7.188, 5.542, 9.83], [0.955, 9.94, 8.294], [11.955, 3.606, 5.649], [13.694, 1.867, 3.383], [12.22, 1.84, 7.816], [8.581, 1.726, 7.996], [7.055, 9.87, 9.381], [6.162, 7.335, 1.877], [10.334, 2.348, 3.581], [6.732, 13.454, 2.128], [7.076, 5.632, 13.777], [10.862, 8.288, 9.447], [9.089, 7.482, 12.96], [2.98, 11.732, 8.682], [6.239, 9.562, 0.057], [7.132, 0.158, 4.931], [12.737, 11.426, 7.22], [13.69, 5.424, 2.498], [9.012, 3.541, 10.104], [9.537, 8.429, 2.31], [5.048, 3.852, 3.779], [6.646, 12.659, 9.971], [2.458, 3.889, 0.58], [10.977, 5.215, 2.671]]}}, "run_times": ["a learned potential's quench at 0.5 K/ps in LAMMPS, 4 melts to a run, 4 runs (400 to 401 atoms): 4,452 to 5,981 s each on 4 vCPUs (AMD EPYC).", "a learned potential's quench of 6 small cells in LAMMPS (81 atoms): 153 s on 4 vCPUs (Intel Xeon).", "r²SCAN-D3 relaxation, 6 runs (79 to 81 atoms): 188 to 1,106 s each on 16 vCPUs (AMD EPYC, Intel Xeon).", "r²SCAN-D3 single point, 6 runs (79 to 81 atoms): 9 to 24 s each on 16 vCPUs (AMD EPYC, Intel Xeon).", "HSE06 single point, 6 runs (79 to 81 atoms): 29 to 45 s each on 16 vCPUs (AMD EPYC, Intel Xeon)."]}